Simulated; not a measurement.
{"formula": "BaNpO4(OH)·H2O", "space_group": "P-1", "property": "electronic permittivity and Born charges", "method": {"name": "HSE06 perturbation theory, with the ions held, on the structure from r²SCAN", "program": "dft", "known_error": "In our tests of HSE06 on 19 crystals without moments, the electronic permittivity was typically 2% from the measured one, and at worst 35% too low, but no tested crystal was molecular or hydrogen-bonded or had Pa or a heavier actinide."}, "notes": ["The indices and the reflectance, at normal incidence, hold well below the gap and above the vibrations, and the polarisability is by Clausius and Mossotti's relation. A single permittivity is a mean over directions, and the single index and the reflectance follow from the mean electronic permittivity. The principal indices are listed lowest first, and the birefringence is their spread.", "Tensors have x along a and y in the plane of a and b, and a Born tensor is that of the atom at its site's listed position, with a row for each direction of the field. An element's sites are numbered in the structure's order.", "The structure's stability wasn't tested in HSE06.", "The values leave out spin–orbit coupling.", "The remaining notes are on the crystal's structure and ground state.", "Where empty 5f levels set the gap, that in r²SCAN can be far narrower than a hybrid functional's, and we haven't tested it against measurement.", "With spin–orbit coupling a gap in r²SCAN is usually too narrow, so it needn't be nearer the real one than the gap without."], "values": {"electronic_permittivity": 3.08, "refractive_index": 1.76, "principal_refractive_indices": [1.696, 1.759, 1.811], "birefringence": 0.115, "reflectance_below_the_gap": 0.075, "electronic_polarisability_Å3_per_formula_unit": 14.1, "electronic_permittivity_tensor": [[3.24, 0, 0.1], [0, 3.0, -0.12], [0.1, -0.12, 3.01]], "born_charges_e": [{"site": "Ba", "mean": 3.03, "tensor": [[3.18, 0.01, 0.11], [0.07, 2.93, -0.3], [0.15, -0.31, 2.97]]}, {"site": "Np1", "mean": 4.92, "tensor": [[5.15, -0.05, -0.02], [-0.14, 5.77, 0.04], [0.05, -0.12, 3.84]]}, {"site": "Np2", "mean": 5.02, "tensor": [[5.81, -0.08, 0.44], [-0.03, 3.69, -0.44], [0.24, -0.22, 5.55]]}, {"site": "O1", "mean": -1.74, "tensor": [[-1.7, -1.14, -0.04], [-1.22, -2.64, 0.04], [-0.02, 0.04, -0.87]]}, {"site": "O2", "mean": -1.77, "tensor": [[-3.49, -0.14, 0.41], [-0.13, -0.65, 0.01], [0.4, -0.03, -1.17]]}, {"site": "O3", "mean": -1.69, "tensor": [[-2.25, 1.03, -0.45], [1.09, -1.83, 0.33], [-0.52, 0.35, -0.99]]}, {"site": "O4", "mean": -1.54, "tensor": [[-0.94, -0.09, 0.24], [0, -1.61, -0.56], [0.21, -0.56, -2.06]]}, {"site": "O5", "mean": -1.14, "tensor": [[-1.3, -0.18, -0.22], [-0.13, -1.09, 0.38], [-0.15, 0.33, -1.02]]}, {"site": "O6", "mean": -1.74, "tensor": [[-1.06, 0.22, -0.62], [0.18, -1.13, 0.79], [-0.53, 0.82, -3.05]]}, {"site": "H1", "mean": 0.49, "tensor": [[0.29, 0.03, 0.01], [-0.01, 0.53, -0.4], [0.03, -0.4, 0.64]]}, {"site": "H2", "mean": 0.58, "tensor": [[0.82, 0.19, 0.37], [0.03, 0.4, -0.05], [0.3, -0.01, 0.52]]}, {"site": "H3", "mean": 0.55, "tensor": [[0.97, 0.15, -0.02], [0.19, 0.34, -0.04], [-0.02, -0.06, 0.33]]}]}, "structure": {"cell": {"a": 6.79, "b": 7.009, "c": 7.406, "alpha": 89.58, "beta": 65.52, "gamma": 66.42}, "sites": [["Ba", "2i", 0.2089, 0.4601, 0.167], ["Np", "1a", 0, 0, 0], ["Np", "1h", 0.5, 0.5, 0.5], ["O", "2i", 0.0754, 0.2341, 0.9799], ["O", "2i", 0.2108, 0.4918, 0.54], ["O", "2i", 0.2475, 0.8418, 0.0712], ["O", "2i", 0.2938, 0.8658, 0.6585], ["O", "2i", 0.3207, 0.0808, 0.3245], ["O", "2i", 0.4648, 0.4384, 0.7554], ["H", "2i", 0.2667, 0.9543, 0.5612], ["H", "2i", 0.3443, 0.964, 0.2354], ["H", "2i", 0.4774, 0.061, 0.3121]], "relaxed_in": "r²SCAN", "starting_structure": "a calculated one from the Materials Project"}, "ground_state": {"method": "r²SCAN", "program": "dft", "energy_above_hull_meV_per_atom": 30, "magnetic_order": "none"}, "run_times": {"this_property": ["HSE06 single point (22 atoms, 3×3×3 k-mesh): 2.0 min on 16 vCPUs (Intel Xeon).", "HSE06 DFPT permittivity and Born charges with their ground state (22 atoms, 3×3×3 k-mesh): 7.4 min on 32 vCPUs (Intel Xeon).", "Together these used 4.5 vCPU-hours."]}}